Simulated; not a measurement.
{"film": "amorphous In–Ga–Zn oxide (In:Ga:Zn = 1:3:6)", "defect": "none", "method": "Plane-wave PAW DFT in VASP 6.6.1, with the potentials In_d, Ga_d_GW, Zn, O and H, at 450 eV, in a periodic amorphous cell of about 72 metal atoms, made self-consistent at the one k-point (¼, ¼, ¼). Each run begins with a rough one in PBEsol, which in a charged cell gives a BRMIX warning, as it starts from neutral atoms. Every run is a single point at a structure that r²SCAN relaxed in our DFT code, in a cell that a learned potential had quenched. r²SCAN and LAK are meta-GGAs, and HSE06 is a screened hybrid. A shift is a core electron's binding energy, as XPS sees it, less its element's mean in the perfect cell. An initial-state shift has no hole, and is that of the depth of r²SCAN's 1s level, for the metals too. A shift with the hole comes from the cost in total energy of taking an electron from one atom's O 1s, In 3d, Ga 2p or Zn 2p shell and out of the cell, while the valence electrons relax, without spin, and the atoms and the other core electrons are held. That cost less the 1s level's depth is set against its mean over eight O, or two atoms of that metal, drawn at random from the perfect cell, and the difference is added to the initial-state shift. So a cell's drawn atoms of one element have the same mean shift in every method, and the methods' agreement on the metals is partly by construction. The crystals were relaxed in r²SCAN in VASP, and then run likewise. In, Ga and Zn count as bonded to O within 2.65, 2.35 and 2.5 Å, and to H within 2.45, 2.2 and 2.25, and H to O within 1.3.", "film's_making": "The film is modelled by 8 cubic, periodic and stoichiometric cells of 154 atoms, with no surface and no hydrogen of their own. A learned potential cooled each from a melt, at 10 K/ps from 1,900 to 700 K, at no pressure. r²SCAN relaxed the cells to zero pressure, though a cube keeps a shear stress of about 1 GPa, and aged them: it put a vacancy (neutral, and +2) or a proton at each O, or a hydride beside each metal atom, relaxed, undid that and relaxed again, and kept any form that was over 0.04 eV lower with no O–O or metal–metal bond. A wider search can still find lower ones. A sputtered or ALD film isn't made so, and its structure may differ.", "known_errors": "An initial-state shift can have the wrong sign beside a defect: in our first 450 or so defects, r²SCAN's hole added 0.4 to 1.0 eV at a hydroxyl, and took 0.3 to 1.0 eV from a metal with trapped electrons, 0.2 ± 0.1 from a hydride's metal and 0.1 ± 0.2 from an O beside a vacancy. Beside a charged defect that was alone, with no free carriers, the shifts would be roughly 0.2 eV higher for each positive charge and lower for each negative one, which can be 100% of them, and that isn't added. The few drawn atoms leave the zero of the shifts with a hole unsure by about 0.04 eV, or 8% of a shift of 0.5 eV. In five defects' cells, a cutoff of 600 eV or four k-points moved r²SCAN's shifts by at most 0.01 eV, or 2% of their mean size. Between gases, such shifts were within about 5% of those of PySCF with all electrons, though each metal had only two or three gases. No larger cell was tried, and no second code has repeated a film.", "lab_check": "Against hydroxyls' measured O 1s shifts in eight crystalline hydroxides and oxyhydroxides, r²SCAN's were 14% (0.16 eV) off on average, mostly too small, which passes our bar of 25%. LAK's and HSE06's were 12% off. In amorphous InGaZnO₄, ZnGa₂O₄ and ZnAl₂O₄, seven separations of O 1s from a metal's line, less the same in that metal's own oxide, were 92% (0.23 eV) off in r²SCAN, which misses that bar, though the sources themselves scatter by 0.1 to 0.3 eV. The shifts of metal–metal bonds in GaSe and InSe had the right sign and were 33% too small, but are too few for a test. No shift at a vacancy or a hydride was checked.", "series": "XPS shifts: perfect cells of amorphous In–Ga–Zn oxide (In:Ga:Zn = 1:3:6)", "cell": {"name": "cell 3", "atoms": "In7 Ga21 Zn42 O84", "side_Å": 12.53, "film's_density_g/cm³": 5.44}, "atoms": [{"line": "In 3d of atom 3", "neighbours": "O at 2.07, 2.14, 2.14, 2.18 and 2.22 Å; nearest metal Zn at 3.04 Å", "initial-state_shift_in_r²SCAN_eV": 0.23, "shift_with_the_hole_eV": {"r²SCAN": 0.16, "LAK": 0.17, "HSE06": 0.19}}, {"line": "In 3d of atom 6", "neighbours": "O at 2.02, 2.11, 2.11, 2.25, 2.27 and 2.37 Å; nearest metal Ga at 2.93 Å", "initial-state_shift_in_r²SCAN_eV": -0.06, "shift_with_the_hole_eV": {"r²SCAN": 0.01, "LAK": 0.0, "HSE06": -0.02}}, {"line": "Ga 2p of atom 9", "neighbours": "O at 1.84, 1.84, 1.86 and 1.90 Å; nearest metal Ga at 3.05 Å", "initial-state_shift_in_r²SCAN_eV": -0.14, "shift_with_the_hole_eV": {"r²SCAN": -0.15, "LAK": -0.13, "HSE06": -0.16}}, {"line": "Ga 2p of atom 13", "neighbours": "O at 1.79, 1.83, 1.84 and 1.91 Å; nearest metal Ga at 3.03 Å", "initial-state_shift_in_r²SCAN_eV": -0.14, "shift_with_the_hole_eV": {"r²SCAN": -0.13, "LAK": -0.15, "HSE06": -0.12}}, {"line": "Zn 2p of atom 39", "neighbours": "O at 1.94, 1.94, 2.00 and 2.09 Å; nearest metal Zn at 2.79 Å", "initial-state_shift_in_r²SCAN_eV": 0.03, "shift_with_the_hole_eV": {"r²SCAN": 0.0, "LAK": 0.01, "HSE06": 0.02}}, {"line": "Zn 2p of atom 49", "neighbours": "O at 1.95, 1.98, 2.05 and 2.07 Å; nearest metal In at 3.11 Å", "initial-state_shift_in_r²SCAN_eV": -0.27, "shift_with_the_hole_eV": {"r²SCAN": -0.25, "LAK": -0.25, "HSE06": -0.26}}, {"line": "O 1s of atom 92", "neighbours_(and_how_many_O_each_metal_has)": "Ga at 1.87 Å (4 O), Zn at 2.07 Å (4 O), Zn at 2.07 Å (4 O), In at 2.24 Å (5 O)", "initial-state_shift_in_r²SCAN_eV": 0.29, "shift_with_the_hole_eV": {"r²SCAN": 0.11, "LAK": 0.08, "HSE06": 0.13}}, {"line": "O 1s of atom 96", "neighbours_(and_how_many_O_each_metal_has)": "Ga at 1.83 Å (4 O), Zn at 1.94 Å (4 O), In at 2.18 Å (5 O)", "initial-state_shift_in_r²SCAN_eV": -0.09, "shift_with_the_hole_eV": {"r²SCAN": -0.14, "LAK": -0.12, "HSE06": -0.15}}, {"line": "O 1s of atom 118", "neighbours_(and_how_many_O_each_metal_has)": "Ga at 1.87 Å (4 O), Zn at 1.96 Å (4 O), In at 2.17 Å (6 O), Zn at 2.24 Å (5 O)", "initial-state_shift_in_r²SCAN_eV": 0.09, "shift_with_the_hole_eV": {"r²SCAN": 0.02, "LAK": 0.03, "HSE06": 0.03}}, {"line": "O 1s of atom 122", "neighbours_(and_how_many_O_each_metal_has)": "Ga at 1.87 Å (4 O), Ga at 1.91 Å (4 O), Ga at 1.91 Å (4 O)", "initial-state_shift_in_r²SCAN_eV": 0.63, "shift_with_the_hole_eV": {"r²SCAN": 0.78, "LAK": 0.82, "HSE06": 0.82}}, {"line": "O 1s of atom 142", "neighbours_(and_how_many_O_each_metal_has)": "Zn at 1.93 Å (4 O), Zn at 2.02 Å (5 O), Zn at 2.05 Å (4 O), In at 2.12 Å (5 O)", "initial-state_shift_in_r²SCAN_eV": -0.68, "shift_with_the_hole_eV": {"r²SCAN": -0.83, "LAK": -0.88, "HSE06": -0.87}}, {"line": "O 1s of atom 146", "neighbours_(and_how_many_O_each_metal_has)": "Ga at 1.87 Å (4 O), Zn at 1.90 Å (4 O), Zn at 1.95 Å (4 O), Zn at 2.21 Å (4 O)", "initial-state_shift_in_r²SCAN_eV": 0.13, "shift_with_the_hole_eV": {"r²SCAN": 0.18, "LAK": 0.15, "HSE06": 0.17}}, {"line": "O 1s of atom 147", "neighbours_(and_how_many_O_each_metal_has)": "Ga at 1.85 Å (4 O), Zn at 1.89 Å (4 O), Zn at 1.94 Å (4 O)", "initial-state_shift_in_r²SCAN_eV": -0.25, "shift_with_the_hole_eV": {"r²SCAN": -0.19, "LAK": -0.18, "HSE06": -0.22}}, {"line": "O 1s of atom 148", "neighbours_(and_how_many_O_each_metal_has)": "Ga at 1.83 Å (4 O), Ga at 1.85 Å (4 O), Ga at 2.05 Å (6 O)", "initial-state_shift_in_r²SCAN_eV": 0.24, "shift_with_the_hole_eV": {"r²SCAN": 0.43, "LAK": 0.45, "HSE06": 0.46}}], "initial-state_shifts_of_all_its_atoms_in_r²SCAN_eV": {"In": {"atoms": 7, "standard_deviation": 0.18, "least": -0.3, "most": 0.23, "mean_by_neighbours,_where_three_or_more_have_them": {"the 5 with 5 O": 0.01}}, "Ga": {"atoms": 21, "standard_deviation": 0.23, "least": -0.31, "most": 0.59, "mean_by_neighbours,_where_three_or_more_have_them": {"the 19 with 4 O": 0.0}}, "Zn": {"atoms": 42, "standard_deviation": 0.2, "least": -0.66, "most": 0.39, "mean_by_neighbours,_where_three_or_more_have_them": {"the 36 with 4 O": -0.02, "the 4 with 5 O": 0.07}}, "O": {"atoms": 84, "standard_deviation": 0.32, "least": -0.68, "most": 1.12, "mean_by_neighbours,_where_three_or_more_have_them": {"the 13 with Ga2Zn": 0.1, "the 3 with Ga2Zn2": 0.7, "the 3 with Ga3": 0.54, "the 13 with GaZn2": -0.18, "the 14 with GaZn3": 0.11, "the 5 with InGaZn": -0.16, "the 8 with InGaZn2": 0.1, "the 3 with InZn2": -0.28, "the 9 with InZn3": -0.18, "the 3 with Zn3": -0.43, "the 3 with Zn4": -0.18}}}, "mean_binding_energy_of_O_1s_less_a_metal_line's,_less_the_same_in_its_crystalline_oxide_eV": {"In 3d, against In₂O₃": {"r²SCAN": 0.26, "LAK": 0.25, "HSE06": 0.21}, "Ga 2p, against β-Ga₂O₃": {"r²SCAN": -0.25, "LAK": -0.22, "HSE06": -0.26}, "Zn 2p, against ZnO": {"r²SCAN": -0.24, "LAK": -0.23, "HSE06": -0.21}}, "mean_seconds_for_one_hole_on_16_vCPUs,_with_the_last_two_starting_from_r²SCAN's_orbitals": {"the start in PBEsol": 226, "r²SCAN": 298, "LAK": 382, "HSE06": 2410}, "run_times": ["r²SCAN ground state, with core levels and field gradients, in VASP (154 atoms): 355 s on 16 vCPUs (AMD EPYC).", "single points with a core hole in r²SCAN, then LAK, then HSE06, in VASP, 14 runs (154 atoms): 2,188 to 4,347 s each on 16 vCPUs (AMD EPYC, Intel Xeon).", "LAK ground state, with core levels and field gradients, in VASP (154 atoms): 636 s on 16 vCPUs (Intel Xeon).", "HSE06 ground state, with core levels and field gradients, in VASP (154 atoms): 2,666 s on 16 vCPUs (Intel Xeon)."]}